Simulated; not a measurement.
{"step": "Ti(N(CH3)2)3(Cp)* → Ti(cyclo[CCHCHCHCH])(N(CH3)2)3* + H*", "covered_by": "N(CH3)2*, 6 in the cell, or 3.3 a nm²", "abbreviations": {"Cp": "cyclopentadienyl, C5H5"}, "face": "C54-TiSi₂(111)", "about": "Part of a network of reactions for the thermal atomic layer deposition of TiSi2 on itself. The slab was cut from the crystal at rev-vdW-DF2's lattice (a = 4.805, b = 8.267, c = 8.541 Å), and is 6.9 Å thick, with its lowest 42% of atoms held and Si outermost. In rev-vdW-DF2 it had the lowest surface energy of 26 endings of 9 low-index faces that aren't polar, each in its smallest cell, at chemical potentials midway between those of the film's equilibria with its two neighbouring solids. In rev-vdW-DF2's tests of this slab with Cl, CO and an adatom, a finer k-mesh than the energies' moved an energy of adsorption by up to 0.01 eV (1.1%), a wider cell (where the site was the same) by 0.006 eV (0.5%), and more held layers by 0.04 eV (3.5%), where the percentages are of those energies' mean size. The film is taken to be this form of the crystal, though it may grow in another, or be amorphous.", "method": "Plane-wave PAW DFT in our DFT code. rev-vdW-DF2 made the structures and vibrations, from starts that learned potentials proposed, and r²SCAN+rVV10, optB88-vdW and RPBE are single points on those structures. optB88-vdW is close kin to rev-vdW-DF2, so their agreement shows little. RPBE has no dispersion, so it binds large fragments too weakly, to the slab and to each other. A star marks what is adsorbed. Energies are electronic, with no zero-point energy unless they say so. PET-MAD ran with D3 dispersion. The slab is Ti32Si64, with its lowest 40 atoms held, in a cell of 1.82 nm² by 30 Å, with a dipole correction. Its k-mesh is 2×2 shifted for structures and 2×2 shifted for energies, which are extrapolated from a Gaussian smearing of 0.2 eV. Each energy had a search for lower electronic states. rev-vdW-DF2's also tested for a magnet, and the other methods have spin only where it found one. In a bond or a structure the slab's atoms are marked (s) and the layer's (l), and z is from the slab's highest atom under the layer alone. Atoms count as bonded within 1.22 times the sum of their covalent radii plus 0.1 Å, and hollows of different stacking aren't told apart. Wavenumbers are with the slab held still, so by the reduced mass the stretch of a bond to one of its atoms is too low, by up to about half where that atom is much the lighter. The layer is held still too, so the stretch of a heavy atom's bond to one of its light atoms can be several times too low. The layer's copies are spectators, and whatever the equation names is added to them. Every structure has that same count, which stay whole on the slab but are arranged anew, and its energy is taken against the layer alone, as its own search arranged it, which needn't be the lowest way. What is added can squeeze the spectators into the rest of a small cell, which can cost more than on a wide face at this coverage. Only a metal atom that is added, bare or in a complex, may bond to spectators, and not if one of its ligands is their like. Any other bond to one counts as another species, and so as another step. Whether such a layer would form, or last at a process's temperature, isn't tested here. Each reactant and product is at its lowest found, in a cell of its own with the whole layer. But Ti(N(CH3)2)3(Cp)* was sought by landing the free molecule, so a lower form may lie behind a barrier. A path may pass through such a form, and the values still count from the given one.", "the_layer_alone_in_rev-vdW-DF2": {"copies_by_their_bonds": {"N to 1 Si and 1 Ti": 5, "N to 1 Si": 1}}, "search": "The learned potential PET-MAD began 18 scans and 40 guesses with the bonds half made, tried tops in 96 further arrangements of the spectators, and refined the lowest. A further search put DFT's top on the clean face among the spectators. DFT tried only the lowest few paths, and a lower one may exist. Moves between sites, of the spectators too, are taken to be faster than the step.", "known_errors": ["Against 15 barriers of small molecules on Ru, Rh, Ir and NiAl, derived from measurements (three are those of functionals that match molecular beams, one of them RPBE), the mean absolute error was 0.41 eV (46% of the mean size) in rev-vdW-DF2, 0.50 (55%) in r²SCAN+rVV10, 0.35 (39%) in optB88-vdW and 0.16 (18%) in RPBE. On average rev-vdW-DF2 put the 7 from the gas 0.56 eV (77%) too low, the 5 splittings on the surface 0.29 eV (31%) too low and the 3 recombinations 0.28 eV (22%) too high. In rev-vdW-DF2, 29 differences between them of over 0.2 eV (0.87 on average) were 58% off, and 86% had the right sign. So rev-vdW-DF2 missed our pass mark (0.2 eV and 25%, with differences under 50% off and 85% right in sign). RPBE met it. Trends between faces are barely tested. No measured case had a halogen, a precursor or a large ligand, or was on Mo or a silicide.", "In all 26 whole reactions that were checked against tabulated enthalpies (of metal halides, carbonyls and RuO₄), all four methods put the way from the gaseous precursor to the film too far uphill, by a mean 1.6 to 1.9 eV a molecule (47% to 57% of the mean size). Their spread doesn't show this error, and how it's shared among the steps is unknown.", "That check is of clean faces. Among spectators only two values were checked, water's binding among O on Ru and CO's barrier to burning among O on Rh (with 0.44 of a layer, against the measured 0.5), and the mean absolute error was 0.18 eV (20% of the mean size) in rev-vdW-DF2, 0.33 (37%) in r²SCAN+rVV10, 0.18 (21%) in optB88-vdW and 0.27 (30%) in RPBE. These are too few for a pass.", "A lower arrangement may exist. A fragment that is no step's reactant has seldom had such a start.", "Of 161 random states and tops on covered faces, a search twice as long from another seed found one lower by over 0.1 eV for 29 (18%), by 1.12 eV at most, and only a higher one for 25. It found one for 1 of the 2 that had none.", "In 14 random cases with no spin in the narrower cells, VASP's r²SCAN+rVV10 gave the saddles' heights over their two ends within 0.008 eV of this program's on average (1.0% of their mean size), and 0.04 eV at worst."], "outcome": "On the lowest proposed path DFT found no saddle, and its start relaxed straight to the products. The top is no stationary point: DFT relaxed it with its reacting coordinates held where PET-MAD's path was highest, and with springs on any other bond within the adsorbate that was about to part.", "top_above_the_reactants_eV": {"covered": {"r²SCAN+rVV10": 2.08, "optB88-vdW": 1.87, "RPBE": 2.49}, "clean": {"rev-vdW-DF2": 1.04, "r²SCAN+rVV10": 1.11, "optB88-vdW": 1.17, "RPBE": 1.35}}, "top_above_the_free_molecule_eV": {"covered": {"r²SCAN+rVV10": 1.32, "optB88-vdW": 0.91, "RPBE": 2.93, "signs": "agree"}, "clean": {"rev-vdW-DF2": -0.19, "r²SCAN+rVV10": -0.25, "optB88-vdW": -0.21, "RPBE": 1.83}}, "rates": {"about": "By transition-state theory, at kT/h over the highest in free energy of the top and the two sides, with no tunnelling, diffusion or count of equivalent paths. Where two fragments meet, a constant is per site, and is to be multiplied by both coverages. The adsorbate's atoms vibrate harmonically on a rigid slab, with imaginary modes and those under 50 cm⁻¹ raised to that, which understates the entropy of what is loosely bound. They leave out the layer's own vibrations and the entropy of its arrangements. The products apart have no energy here, so no rise to them is counted.", "°C": [200, 300, 400], "forward": {"rev-vdW-DF2_zero_point_change_to_the_top_eV": -0.22, "rev-vdW-DF2_prefactor_over_the_top_at_300_°C_per_s": "8.9e+11", "log10_rate_constant_per_s": {"rev-vdW-DF2": [-6.2, -3.0, -0.7], "r²SCAN+rVV10": [-7.9, -4.4, -1.9], "optB88-vdW": [-5.6, -2.5, -0.3], "RPBE": [-12.3, -8.0, -4.9], "range": [6.7, 5.5, 4.6], "range_without_RPBE": [2.3, 1.9, 1.6]}}, "from_the_gas": {"about": "Of an ideal gas that is trapped at every collision, and then either leaves or takes this step, on 15 sites a nm². It assumes a free way to where the path begins, which may be a ready hole in the layer, so the real chance may be orders of magnitude lower.", "collisions_per_site_and_s_at_10_Pa": [5200.0, 4700.0, 4300.0], "log10_chance_per_collision_if_the_way_in_is_free": {"rev-vdW-DF2": [-18.0, -15.8, -14.3], "r²SCAN+rVV10": [-19.0, -16.6, -15.0], "optB88-vdW": [-14.5, -13.0, -11.9], "RPBE": [-36.1, -30.8, -27.0], "range": [21.6, 17.8, 15.1], "range_without_RPBE": [4.5, 3.6, 3.1]}}}, "in_rev-vdW-DF2": {"apart": {"Ti(N(CH3)2)3(Cp)*": "it lies clear of the slab"}, "along_the_path": {"top": {"eV_against_the_top_on_the_structures_mesh": 0.0, "parting_C29–H30_Å": 1.36, "bonded": "C to 1 Si; H to 1 Si and 1 Ti"}, "after": {"eV_against_the_top_on_the_structures_mesh": -1.24, "parting_C29–H30_Å": 3.01, "bonded": "C to 1 Si; H to 2 Ti"}}, "at_the_top": {"bonds_to_the_slab_Å": {"C29–Si(s)": [1.94], "H30–Si(s)": [1.89], "H30–Ti(s)": [2.08]}, "own_bonds_Å": {"Ti1–N6": 1.94, "C2–N6": 1.46, "N6–C7": 1.45, "Ti1–N15": 1.94, "C11–N15": 1.45, "N15–C16": 1.45, "Ti1–N24": 1.94, "C20–N24": 1.45, "N24–C25": 1.45, "C29–H30": 1.36, "Ti1–C31": 2.51, "C29–C31": 1.45, "Ti1–C33": 2.37, "C31–C33": 1.42, "Ti1–C35": 2.35, "C33–C35": 1.42, "Ti1–C37": 2.46, "C29–C37": 1.46, "C35–C37": 1.41}, "bader_charge_e": -0.87, "bader_charges_e": {"Ti1": 1.88, "C2": 0.33, "N6": -1.09, "C7": 0.35, "C11": 0.33, "N15": -1.12, "C16": 0.34, "C20": 0.34, "N24": -1.09, "C25": 0.36, "C29": -0.68, "C31": -0.14, "C33": -0.16, "C35": -0.16, "C37": -0.15}, "work_function_eV": {"the_layer_alone": 3.26, "with_it": 3.4}, "wavenumbers_cm-1": "667i 32 40 50 55 66 67 95 99 106 122 132 139 144 186 199 205 206 214 215 220 226 234 240 242 261 286 310 324 333 334 361 376 397 532 540 550 565 605 624 751 778 815 830 843 860 943 950 959 969 1010 1022 1035 1036 1041 1054 1055 1060 1062 1105 1106 1107 1110 1135 1139 1146 1152 1222 1224 1224 1256 1361 1373 1378 1381 1387 1393 1396 1400 1406 1416 1421 1422 1427 1431 1432 1435 1438 1442 1447 1452 1454 2828 2831 2836 2837 2846 2849 2856 2862 2866 2874 2876 2905 2984 2997 3021 3025 3027 3029 3097 3107 3122 3136", "to_the_nearest_spectators_Å": ["H14–H(l) 1.90", "H12–H(l) 2.22", "H32–H(l) 2.23"], "structure_Å": "Ti1 0.00 0.00 4.35; C2 -2.53 -0.13 5.82; H3 -2.56 0.17 6.89; H4 -3.58 -0.07 5.46; H5 -2.21 -1.17 5.77; N6 -1.65 0.74 5.06; C7 -2.13 2.11 5.12; H8 -2.20 2.46 6.17; H9 -1.46 2.80 4.59; H10 -3.15 2.20 4.69; C11 -0.60 -2.50 2.80; H12 0.21 -3.16 2.43; H13 -0.80 -1.75 2.02; H14 -1.51 -3.13 2.89; N15 -0.28 -1.90 4.07; C16 -0.19 -2.92 5.10; H17 0.58 -3.68 4.85; H18 -1.15 -3.47 5.19; H19 0.05 -2.48 6.07; C20 2.23 -0.79 6.10; H21 2.39 -1.39 5.19; H22 3.09 -0.09 6.20; H23 2.26 -1.47 6.97; N24 0.96 -0.09 6.03; C25 0.71 0.66 7.24; H26 -0.27 1.16 7.19; H27 1.48 1.44 7.41; H28 0.72 0.00 8.13; C29 0.28 0.69 1.70; H30 0.94 1.27 0.65; C31 -0.08 1.78 2.58; H32 -0.93 2.44 2.42; C33 0.98 1.99 3.51; H34 1.04 2.78 4.25; C35 1.91 0.92 3.35; H36 2.81 0.77 3.94; C37 1.43 0.06 2.34; H38 1.95 -0.81 1.94; Si(s) -0.53 0.29 -0.02; Ti(s) 1.70 1.17 -1.28; H(l) -3.00 -3.38 1.74; H(l) 2.36 -3.06 2.95; H(l) -2.84 3.58 2.26"}}, "notes": ["Ti(N(CH3)2)3(Cp)* is bound differently on the clean face (N to 1 Si), so the two faces' values are of unlike states.", "In RPBE the reactant lies above the free molecule at this structure, so barriers and rates from that state mean little there."], "run_times": ["a search for a fragment's layers with the learned potential PET-MAD (222 atoms): 10,465 s on 16 vCPUs (Intel Xeon).", "anneals by molecular dynamics, and relaxations with a learned potential, and not DFT (150 atoms): 163 s on one shared H100.", "relaxations with a learned potential, and not DFT (150 atoms): 2 s on one shared H100.", "rev-vdW-DF2 relaxation of a slab in our DFT code, 4 runs (150 atoms): 126 to 309 s each on 16 vCPUs (AMD EPYC, Intel Xeon).", "rev-vdW-DF2 single point on a slab in our DFT code, with a search for lower electronic states, 4 runs (150 to 188 atoms): 87 to 583 s each on 16 vCPUs (AMD EPYC, Intel Xeon).", "a search for a fragment's poses with the learned potential PET-MAD (134 atoms): 1,696 s on 16 vCPUs (AMD EPYC).", "a search for a step's saddles with the learned potential PET-MAD, 3 runs (134 to 188 atoms): 1,376 to 4,578 s each on 16 vCPUs (AMD EPYC, Intel Xeon).", "a search for a fragment's poses among spectators with the learned potential PET-MAD (188 atoms): 978 s on 16 vCPUs (AMD EPYC).", "rev-vdW-DF2 search for a saddle and its ends in our DFT code, with the learned potential PET-MAD choosing the steps, 3 runs (188 atoms): 1,687 to 2,100 s each on 16 vCPUs (AMD EPYC).", "r²SCAN+rVV10 single point on a slab in our DFT code, with a search for lower electronic states, 2 runs (150 to 188 atoms): 143 to 339 s each on 16 vCPUs (AMD EPYC, Intel Xeon).", "optB88-vdW single point on a slab in our DFT code, with a search for lower electronic states, 2 runs (150 to 188 atoms): 79 to 191 s each on 16 vCPUs (AMD EPYC, Intel Xeon).", "RPBE single point on a slab in our DFT code, with a search for lower electronic states, 2 runs (150 to 188 atoms): 43 to 65 s each on 16 vCPUs (AMD EPYC, Intel Xeon).", "rev-vdW-DF2 force constants of an adsorbate by finite differences in our DFT code, 7 runs (188 atoms): 741 to 2,311 s each on 16 vCPUs (AMD EPYC, Intel Xeon)."]}